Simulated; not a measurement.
{"formula": "WO3", "space_group": "P2_1/c", "property": "point defect", "of": {"defect": "interstitial Al"}, "method": {"name": "r²SCAN supercell at one k-point, searched from several starting structures in PBEsol, corrected for its size, and set against HSE06's band edges, with the energies of the states that are stable or nearly so from a larger supercell of 160 atoms", "program": "VASP 6.6.1, with our DFT code for the band edges and the permittivity, and pydefect 0.10.1 for the correction", "known_error": "This sort of defect wasn't checked systematically, but donors' levels deeper than 0.1 eV were 0.4 eV from measured ones on average, and anion vacancies' 0.6 eV; formation energies were 0.5 eV off for Schottky and Frenkel pairs, nearly all in halides, and a like calculation of neutral oxygen vacancies was 0.8 eV off; those tests had no larger supercell."}, "notes": ["Charges from +3 to +1 were calculated, in a supercell of 64 atoms whose images lie 10.4 Å apart. There, at one mean-value k-point, away from Γ, VASP relaxed 14 defect structures with PBEsol, and then, with r²SCAN, the best at each charge that the defect held. A relaxation stops, often at its first step in the second functional, once it is predicted to gain under 4 meV more in the first or 8 meV in the second, and that gain is counted. One that runs out of steps may have up to 50 meV left. The size correction (after Kumagai and Oba) uses a static permittivity of 10 to 60 by axis.", "Only its likeliest places were calculated, so a lower one may have been missed. Only the nearest neighbours are listed, so longer bonds may be left out. In such a compound of W, HSE06's gap may be too wide as well as too narrow, and the levels' depths err with it. The edges' error also passes into the formation energies of charged states, and of those with a shallow or localised carrier.", "The remaining notes are on the crystal's structure and ground state.", "The gap in r²SCAN is typically 20 to 30% too narrow, by our tests."], "caution": "Some of these results are doubtful; see the notes after them.", "structure": {"cell": {"a": 5.285, "b": 5.193, "c": 7.742, "beta": 91.37}, "sites": [["W", "4e", 0.2458, 0.2351, 0.2139], ["O", "4e", 0.0395, 0.5372, 0.2827], ["O", "4e", 0.2482, 0.1849, 0.4941], ["O", "4e", 0.4687, 0.5315, 0.7173]], "relaxed_in": "r²SCAN", "starting_structure": "a calculated one from the Materials Project"}, "values": {"host_band_gap_eV": 3.09, "stable_charges": [3, 2, 1, 0], "further_charges_may_be_stable": true, "transition_levels": [{"charges": "+3/+2", "above_valence_band_eV": 2.95, "below_conduction_band_eV": 0.14, "kind": "shallow donor"}, {"charges": "+2/+1", "above_valence_band_eV": 3.02, "below_conduction_band_eV": 0.06, "kind": "shallow donor"}, {"charges": "+1/0", "above_valence_band_eV": 3.07, "below_conduction_band_eV": 0.02, "kind": "shallow donor"}], "formation_energy_with_fermi_level_at_valence_band_top_eV": {"+3": -6.74, "+2": -3.8, "+1": -0.77, "0": 2.3}, "formation_energy_with_fermi_level_in_mid_gap_eV": -2.11, "growth_for_these_energies": {"favours_the_defect": "most", "chemical_potentials_from_elements_at_0_K_eV": {"Al": -4.82}, "in_equilibrium_with": ["solid Al₂O₃ from the Materials Project", "solid W₉O₂₆ (structure by analogy)"]}}, "ground_state": {"method": "r²SCAN", "program": "our DFT code", "energy_above_hull_meV_per_atom": 0, "magnetic_order": "none"}, "notes_on_the_results": {"notes": ["Aligned by the mean electrostatic potential, HSE06's valence-band top lies 0.68 eV below r²SCAN's, and its conduction-band bottom 0.28 eV above r²SCAN's, whose gap is 2.12 eV with the supercell's settings. These values leave out spin–orbit coupling, which narrows the ground state's gap by 0.02 eV. Unless it is said below, a deep level stays put while those edges move, so its depth changes by that edge's shift.", "With r²SCAN, VASP also relaxed the states that are stable or nearly so in a larger supercell, of 160 atoms whose images lie 13.9 Å apart, and corrected them likewise. That changed their energies by +0.21 eV at +3. The results include those changes, while the structures and any other state's energy are the first cell's. Counting from the valence-band top, the first cell alone gave (+3/+2) shallow, about 0.14 eV from the conduction-band bottom by a hydrogen-like model; (+2/+1) shallow, about 0.064 eV from the conduction-band bottom by a hydrogen-like model; (+1/0) shallow, about 0.016 eV from the conduction-band bottom by a hydrogen-like model. A still larger cell might move the formation energy by up to as much again, either way.", "The level (+3/+2) is shallow: no deeper state of its electron was found by a search that began in PBEsol, and a hydrogen-like model with a calculated band mass of 0.94 free-electron masses binds it by roughly 0.14 eV. The level (+2/+1) is shallow: no deeper state of its electron was found by a search that began in PBEsol, and a hydrogen-like model with a calculated band mass of 0.94 free-electron masses binds it by roughly 0.064 eV. The level (+1/0) is shallow: no supercell had that charge, and a hydrogen-like model with a calculated band mass of 0.94 free-electron masses binds it by roughly 0.016 eV.", "At a charge of +3, it has 6 O at 1.92 to 2.11 Å.", "From its element at 0 K, whatever else that would form, it costs 4.82 eV less.", "No run was made at a charge of 0, so a deeper state there isn't ruled out. No run was made at a negative charge, since the search stops where PBEsol shows no level of the defect's own for more electrons, so such a state isn't ruled out.", "O₂ is taken as no richer than at 1000 K and 1 bar, and all else is at 0 K. With the Fermi level less than 2.25 eV above the valence-band top its energy is below zero, so it would form until it had pushed the Fermi level back.", "This defect has settled charges or levels only in r²SCAN, so no other functional confirms them."]}, "run_times": {"this_property": ["Our DFT code, r²SCAN single point (16 atoms, 48 k-points): 5 s on 4 vCPUs (AMD EPYC).", "Our DFT code, HSE06 single point with band energies (16 atoms, 48 k-points, bands at 4 k-points): 72 s on 16 vCPUs (Intel Xeon).", "Our DFT code, r²SCAN single point with band energies (16 atoms, 96 k-points, bands at 4 k-points): 7 s on 4 vCPUs (AMD EPYC).", "Our DFT code, r²SCAN DFPT Γ-point phonons, permittivity and Born charges with their ground state (16 atoms, 72 k-points, further k-points of its own for the field's response): 84 s on 16 vCPUs (Intel Xeon).", "pydefect, finite-size charge corrections, 19 runs: 2 to 4 s each on 4 vCPUs (AMD EPYC), summing to 60 s.", "Its runs, timed or not, include those on the perfect crystal, and any on an element, but not those behind its hull of competing phases."]}}